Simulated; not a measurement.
{"formula": "Fr4RhO4", "space_group": "C2/m", "property": "band gap", "method": {"name": "HSE06, without phonons or spin–orbit coupling", "program": "dft", "known_error": "In our one test on a magnet of a 4d or 5d metal HSE06's gap was about 2 eV wider than the measured one, and in 44 magnetic insulators of 3d metals it missed by 0.7 eV on average."}, "notes": ["Whether the gap is direct is judged in the zone of the magnetic cell, which is twice as large as the crystal's primitive cell and folds its bands.", "Spin–orbit coupling, which is left out, may change this gap.", "The remaining notes are on the crystal's structure and ground state.", "Nearly all the compounds of Fr from which the hull is built are copies of like elements' compounds, so a missing competing phase is likelier than usual.", "The magnetic orders were compared without spin–orbit coupling, which is strong on Rh, and can change which is lowest.", "r²SCAN+rVV10 can choose the wrong magnetic order, or give one to a crystal that really has none."], "structure": {"cell": {"a": 10.601, "b": 6.759, "c": 6.755, "beta": 109.21}, "sites": [["Fr", "4i", 0.1892, 0, 0.5875], ["Fr", "4i", 0.3885, 0, 0.1666], ["Rh", "2a", 0, 0, 0], ["O", "8j", 0.1091, 0.2003, 0.1746]], "relaxed_in": "r²SCAN+rVV10", "starting_structure": "a guess, made by putting other elements into another crystal's structure, with its cell estimated from like compounds, by learned potentials and a fit to DFT's volumes"}, "values": {"band_gap_eV": 2.42, "gap_type": "indirect", "least_direct_gap_eV": 2.47, "band_gap_with_spin_orbit_eV": null}, "ground_state": {"method": "r²SCAN+rVV10", "program": "dft", "energy_above_hull_meV_per_atom": 0, "band_gap_eV": 1.13, "band_gap_with_spin_orbit_eV": 1.12, "magnetic_order": "antiferromagnetic"}, "notes_on_the_results": {"notes": ["HSE06 with spin–orbit coupling isn't set up here for magnets. The change that the coupling makes in r²SCAN+rVV10 would leave a gap of 2.41 eV, but what it does to this partly filled shell there needn't hold in HSE06."]}, "run_times": {"this_property": ["HSE06 single point with band energies (18 atoms, 12 k-points, bands at 4 k-points, spin-polarised): 39 s on 32 vCPUs (Intel Xeon)."]}}